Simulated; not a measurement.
{"material": "amorphous Hf₀.₈Dy₀.₂O₁.₉ on 4H-SiC", "family": "amorphous insulators on GaN and silicon carbide", "design": {"channel": "4H-SiC", "host": "Hf", "guest": "Dy", "share": 0.2, "nitrogen": 0}, "what": "one periodic stack of amorphous Hf₀.₈Dy₀.₂O₁.₉ and 4H-SiC(0001), with two interfaces", "formula": "Dy6Hf24C120H24O69Si120", "method": "Quenched from the melt with the learned potential PET-MAD, and partly relaxed in r²SCAN (our DFT code) with the channel's inner planes held. The barriers use this stack's line-up, HSE06 edges for the channel, and dielectric-dependent PBE0 edges for the vibrating glass. The channel is two mirrored halves, whose backs are capped with hydrogen and face each other across a gap.", "check_against_measurements": {"summary": "Barriers for holes were compared with 18 photoemission values from three groups, mostly of simple oxides on GaN. A change of insulator within one group's values was 0.63 eV off, against 1.03 eV for predicting no change, but among the metal oxides alone it was hardly better than predicting no change. Barriers for electrons failed the same check (1.6 eV off, no better than no change), and oxynitrides, the interface's own dipole and the other properties are unchecked.", "properties": {"barrier for holes": {"bar": "missed, with an error in a change of 0.63 eV, where 0.5 was allowed and predicting no change gives 1.03", "least_change_taken_as_resolved": "0.65 eV"}}, "failed": {"barrier for electrons": "an error in a change of 1.63 eV, against a bar of 0.50 and 1.60 for predicting no change"}}, "known_limit": "Against 12 measured cases on GaN and SiC, ten of this method's conduction edges were within about 0.8 eV, as often high as low. MgO's was about 3 eV too low, and that of an oxide of Al and Ti 1.5 eV too high. So a change in the barrier for electrons between insulators was no better than predicting none. Where our DFT code holds a lanthanide's 4f shell in the core, it uses pslibrary's PAW files with an added f projector. That projector was set by agreement with VASP, so a repeat in VASP isn't wholly independent.", "caveats": ["The learned potential treated Dy as Y. DFT has Dy with its 4f shell in the core, so the edges leave out any 4f levels.", "By our own rule, a cell is partly crystallised if its cations' strongest Bragg peak is over half a perfect crystal's. Glassy ones have 0.15 to 0.4 of it, and some lie between.", "The hybrid's gaps of these glasses can miss those of real films by about 2 eV either way. Silica's is 9.9 eV against a measured 8.9 (Afanas'ev and Stesmans, 2000), and MgO's barriers on GaN are 2.3 eV for holes and 0.1 for electrons, against a measured 1.2 and 2.8 (Supardan and colleagues, 2019)."], "against_photoemission": "This very pair wasn't compared. In the check's HfO₂ on 4H-SiC, the insulator's conduction edge over the channel's valence edge is 0.23 eV above one group's measured value, and the barrier for holes is 0.57 eV above one group's measured value. This design may miss by another amount.", "quench_ps": 13.8, "partly_crystallised": false, "strongest_bragg_peak_of_the_cations": 0.329, "barriers_ev": {"electrons": 1.067, "holes": 2.0}, "r2scan_gap_at_one_k_point_ev": 2.921, "largest_force_left_ev_angstrom": 0.037, "structure_from_learned_potential": {"lattice_angstrom": [[9.228, 5.328, 0.0], [-9.228, 5.328, 0.0], [0.0, 0.0, 43.274]], "sites_fractional": [["Si", 0.0004, 0.5044, 0.6341], ["Si", 0.1681, 0.8388, 0.6355], ["Si", 0.0003, 0.004, 0.6346], ["Si", 0.1637, 0.3351, 0.6325], ["Si", 0.3332, 0.6683, 0.6349], ["Si", 0.3289, 0.1728, 0.6316], ["Si", 0.4972, 0.5036, 0.6326], ["Si", 0.6641, 0.8358, 0.6347], ["Si", 0.4985, 0.0041, 0.6331], ["Si", 0.6688, 0.3351, 0.6319], ["Si", 0.8313, 0.6662, 0.6333], ["Si", 0.8302, 0.1675, 0.6343], ["C", 0.1683, 0.6718, 0.6204], ["C", 0.3325, 0.0047, 0.6192], ["C", 0.1629, 0.1689, 0.6178], ["C", 0.3315, 0.5023, 0.6187], ["C", 0.4989, 0.8363, 0.6197], ["C", 0.5001, 0.3372, 0.6188], ["C", 0.6656, 0.6702, 0.6193], ["C", 0.8313, 0.0011, 0.6201], ["C", 0.6656, 0.1672, 0.6185], ["C", 0.834, 0.5028, 0.6182], ["C", 0.9995, 0.8348, 0.6203], ["C", 0.9966, 0.3346, 0.6194], ["Si", 0.1671, 0.6677, 0.576], ["Si", 0.333, 0.0003, 0.5752], ["Si", 0.1656, 0.1667, 0.5747], ["Si", 0.3329, 0.5005, 0.5751], ["Si", 0.4999, 0.8338, 0.5756], ["Si", 0.5, 0.3341, 0.5749], ["Si", 0.6666, 0.6677, 0.5753], ["Si", 0.8329, 0.0, 0.5758], ["Si", 0.6666, 0.1665, 0.5749], ["Si", 0.8338, 0.5007, 0.5749], ["Si", 0.0001, 0.8333, 0.5758], ["Si", 0.999, 0.3332, 0.5755], ["C", 0.1667, 0.5, 0.5607], ["C", 0.3333, 0.8333, 0.5607], ["C", 0.1667, 1.0, 0.5607], ["C", 0.3333, 0.3333, 0.5607], ["C", 0.5, 0.6667, 0.5607], ["C", 0.5, 0.1667, 0.5607], ["C", 0.6667, 0.5, 0.5607], ["C", 0.8333, 0.8333, 0.5607], ["C", 0.6667, 1.0, 0.5607], ["C", 0.8333, 0.3333, 0.5607], ["C", 0.0, 0.6667, 0.5607], ["C", 0.0, 0.1667, 0.5607], ["Si", 0.1667, 0.5, 0.5169], ["Si", 0.3333, 0.8333, 0.5169], ["Si", 0.1667, 1.0, 0.5169], ["Si", 0.3333, 0.3333, 0.5169], ["Si", 0.5, 0.6667, 0.5169], ["Si", 0.5, 0.1667, 0.5169], ["Si", 0.6667, 0.5, 0.5169], ["Si", 0.8333, 0.8333, 0.5169], ["Si", 0.6667, 1.0, 0.5169], ["Si", 0.8333, 0.3333, 0.5169], ["Si", 0.0, 0.6667, 0.5169], ["Si", 0.0, 0.1667, 0.5169], ["C", 0.1667, 0.6667, 0.5023], ["C", 0.3333, 0.0, 0.5023], ["C", 0.1667, 0.1667, 0.5023], ["C", 0.3333, 0.5, 0.5023], ["C", 0.5, 0.8333, 0.5023], ["C", 0.5, 0.3333, 0.5023], ["C", 0.6667, 0.6667, 0.5023], ["C", 0.8333, 0.0, 0.5023], ["C", 0.6667, 0.1667, 0.5023], ["C", 0.8333, 0.5, 0.5023], ["C", 0.0, 0.8333, 0.5023], ["C", 0.0, 0.3333, 0.5023], ["Si", 0.1667, 0.6667, 0.4587], ["Si", 0.3333, 0.0, 0.4587], ["Si", 0.1667, 0.1667, 0.4587], ["Si", 0.3333, 0.5, 0.4587], ["Si", 0.5, 0.8333, 0.4587], ["Si", 0.5, 0.3333, 0.4587], ["Si", 0.6667, 0.6667, 0.4587], ["Si", 0.8333, 0.0, 0.4587], ["Si", 0.6667, 0.1667, 0.4587], ["Si", 0.8333, 0.5, 0.4587], ["Si", 0.0, 0.8333, 0.4587], ["Si", 0.0, 0.3333, 0.4587], ["C", 1.0, 0.5, 0.4443], ["C", 0.1667, 0.8333, 0.4443], ["C", 0.0, 0.0, 0.4443], ["C", 0.1667, 0.3333, 0.4443], ["C", 0.3333, 0.6667, 0.4443], ["C", 0.3333, 0.1667, 0.4443], ["C", 0.5, 0.5, 0.4443], ["C", 0.6667, 0.8333, 0.4443], ["C", 0.5, 1.0, 0.4443], ["C", 0.6667, 0.3333, 0.4443], ["C", 0.8333, 0.6667, 0.4443], ["C", 0.8333, 0.1667, 0.4443], ["Si", 1.0, 0.5, 0.4005], ["Si", 0.1667, 0.8333, 0.4005], ["Si", 0.0, 0.0, 0.4005], ["Si", 0.1667, 0.3333, 0.4005], ["Si", 0.3333, 0.6667, 0.4005], ["Si", 0.3333, 0.1667, 0.4005], ["Si", 0.5, 0.5, 0.4005], ["Si", 0.6667, 0.8333, 0.4005], ["Si", 0.5, 1.0, 0.4005], ["Si", 0.6667, 0.3333, 0.4005], ["Si", 0.8333, 0.6667, 0.4005], ["Si", 0.8333, 0.1667, 0.4005], ["C", 0.1667, 0.6667, 0.386], ["C", 0.3333, 0.0, 0.386], ["C", 0.1667, 0.1667, 0.386], ["C", 0.3333, 0.5, 0.386], ["C", 0.5, 0.8333, 0.386], ["C", 0.5, 0.3333, 0.386], ["C", 0.6667, 0.6667, 0.386], ["C", 0.8333, 0.0, 0.386], ["C", 0.6667, 0.1667, 0.386], ["C", 0.8333, 0.5, 0.386], ["C", 0.0, 0.8333, 0.386], ["C", 0.0, 0.3333, 0.386], ["H", 0.1667, 0.6667, 0.3612], ["H", 0.3333, 0.0, 0.3612], ["H", 0.1667, 0.1667, 0.3612], ["H", 0.3333, 0.5, 0.3612], ["H", 0.5, 0.8333, 0.3612], ["H", 0.5, 0.3333, 0.3612], ["H", 0.6667, 0.6667, 0.3612], ["H", 0.8333, 0.0, 0.3612], ["H", 0.6667, 0.1667, 0.3612], ["H", 0.8333, 0.5, 0.3612], ["H", 0.0, 0.8333, 0.3612], ["H", 0.0, 0.3333, 0.3612], ["Si", 0.998, 0.5047, 0.0022], ["Si", 0.1648, 0.8339, 0.9983], ["Si", 0.999, 0.0025, 0.9993], ["Si", 0.1655, 0.3381, 0.0019], ["Si", 0.331, 0.6657, 0.0009], ["Si", 0.3307, 0.1661, 0.9985], ["Si", 0.4926, 0.4954, 0.9999], ["Si", 0.6638, 0.8336, 0.0007], ["Si", 0.4984, 0.9995, 0.9993], ["Si", 0.6644, 0.3268, 0.9971], ["Si", 0.8312, 0.6723, 0.0003], ["Si", 0.8378, 0.1736, 0.0011], ["C", 0.1661, 0.6702, 0.0147], ["C", 0.3314, 0.0003, 0.0131], ["C", 0.1661, 0.1689, 0.0139], ["C", 0.3318, 0.5005, 0.016], ["C", 0.4982, 0.8342, 0.0145], ["C", 0.499, 0.3309, 0.0129], ["C", 0.6615, 0.6651, 0.0142], ["C", 0.8323, 0.0018, 0.014], ["C", 0.6663, 0.1651, 0.0145], ["C", 0.8275, 0.5003, 0.0135], ["C", 0.0006, 0.8364, 0.0144], ["C", 0.0004, 0.3382, 0.0159], ["Si", 0.1668, 0.6678, 0.0583], ["Si", 0.3328, 0.0001, 0.0576], ["Si", 0.1669, 0.1668, 0.0579], ["Si", 0.3332, 0.5001, 0.0588], ["Si", 0.4999, 0.8339, 0.0582], ["Si", 0.5, 0.3326, 0.0574], ["Si", 0.6656, 0.6662, 0.0581], ["Si", 0.833, 0.0002, 0.0581], ["Si", 0.6663, 0.1663, 0.058], ["Si", 0.8315, 0.4996, 0.0577], ["Si", 0.0006, 0.8341, 0.058], ["Si", 0.0002, 0.3343, 0.059], ["C", 0.1667, 0.5, 0.0726], ["C", 0.3333, 0.8333, 0.0726], ["C", 0.1667, 1.0, 0.0726], ["C", 0.3333, 0.3333, 0.0726], ["C", 0.5, 0.6667, 0.0726], ["C", 0.5, 0.1667, 0.0726], ["C", 0.6667, 0.5, 0.0726], ["C", 0.8333, 0.8333, 0.0726], ["C", 0.6667, 1.0, 0.0726], ["C", 0.8333, 0.3333, 0.0726], ["C", 0.0, 0.6667, 0.0726], ["C", 0.0, 0.1667, 0.0726], ["Si", 0.1667, 0.5, 0.1164], ["Si", 0.3333, 0.8333, 0.1164], ["Si", 0.1667, 1.0, 0.1164], ["Si", 0.3333, 0.3333, 0.1164], ["Si", 0.5, 0.6667, 0.1164], ["Si", 0.5, 0.1667, 0.1164], ["Si", 0.6667, 0.5, 0.1164], ["Si", 0.8333, 0.8333, 0.1164], ["Si", 0.6667, 1.0, 0.1164], ["Si", 0.8333, 0.3333, 0.1164], ["Si", 0.0, 0.6667, 0.1164], ["Si", 0.0, 0.1667, 0.1164], ["C", 0.1667, 0.6667, 0.1309], ["C", 0.3333, 0.0, 0.1309], ["C", 0.1667, 0.1667, 0.1309], ["C", 0.3333, 0.5, 0.1309], ["C", 0.5, 0.8333, 0.1309], ["C", 0.5, 0.3333, 0.1309], ["C", 0.6667, 0.6667, 0.1309], ["C", 0.8333, 0.0, 0.1309], ["C", 0.6667, 0.1667, 0.1309], ["C", 0.8333, 0.5, 0.1309], ["C", 0.0, 0.8333, 0.1309], ["C", 0.0, 0.3333, 0.1309], ["Si", 0.1667, 0.6667, 0.1746], ["Si", 0.3333, 0.0, 0.1746], ["Si", 0.1667, 0.1667, 0.1746], ["Si", 0.3333, 0.5, 0.1746], ["Si", 0.5, 0.8333, 0.1746], ["Si", 0.5, 0.3333, 0.1746], ["Si", 0.6667, 0.6667, 0.1746], ["Si", 0.8333, 0.0, 0.1746], ["Si", 0.6667, 0.1667, 0.1746], ["Si", 0.8333, 0.5, 0.1746], ["Si", 0.0, 0.8333, 0.1746], ["Si", 0.0, 0.3333, 0.1746], ["C", 1.0, 0.5, 0.189], ["C", 0.1667, 0.8333, 0.189], ["C", 0.0, 0.0, 0.189], ["C", 0.1667, 0.3333, 0.189], ["C", 0.3333, 0.6667, 0.189], ["C", 0.3333, 0.1667, 0.189], ["C", 0.5, 0.5, 0.189], ["C", 0.6667, 0.8333, 0.189], ["C", 0.5, 1.0, 0.189], ["C", 0.6667, 0.3333, 0.189], ["C", 0.8333, 0.6667, 0.189], ["C", 0.8333, 0.1667, 0.189], ["Si", 1.0, 0.5, 0.2327], ["Si", 0.1667, 0.8333, 0.2327], ["Si", 0.0, 0.0, 0.2327], ["Si", 0.1667, 0.3333, 0.2327], ["Si", 0.3333, 0.6667, 0.2327], ["Si", 0.3333, 0.1667, 0.2327], ["Si", 0.5, 0.5, 0.2327], ["Si", 0.6667, 0.8333, 0.2327], ["Si", 0.5, 1.0, 0.2327], ["Si", 0.6667, 0.3333, 0.2327], ["Si", 0.8333, 0.6667, 0.2327], ["Si", 0.8333, 0.1667, 0.2327], ["C", 0.1667, 0.6667, 0.2473], ["C", 0.3333, 0.0, 0.2473], ["C", 0.1667, 0.1667, 0.2473], ["C", 0.3333, 0.5, 0.2473], ["C", 0.5, 0.8333, 0.2473], ["C", 0.5, 0.3333, 0.2473], ["C", 0.6667, 0.6667, 0.2473], ["C", 0.8333, 0.0, 0.2473], ["C", 0.6667, 0.1667, 0.2473], ["C", 0.8333, 0.5, 0.2473], ["C", 0.0, 0.8333, 0.2473], ["C", 0.0, 0.3333, 0.2473], ["H", 0.1667, 0.6667, 0.272], ["H", 0.3333, 0.0, 0.272], ["H", 0.1667, 0.1667, 0.272], ["H", 0.3333, 0.5, 0.272], ["H", 0.5, 0.8333, 0.272], ["H", 0.5, 0.3333, 0.272], ["H", 0.6667, 0.6667, 0.272], ["H", 0.8333, 0.0, 0.272], ["H", 0.6667, 0.1667, 0.272], ["H", 0.8333, 0.5, 0.272], ["H", 0.0, 0.8333, 0.272], ["H", 0.0, 0.3333, 0.272], ["Hf", 0.6796, 0.1395, 0.9339], ["O", 0.0353, 0.0783, 0.78], ["O", 0.9844, 0.8277, 0.9057], ["Hf", 0.9697, 0.6601, 0.9328], ["Hf", 0.2184, 0.2672, 0.7073], ["O", 0.7863, 0.5213, 0.9138], ["Hf", 0.4857, 0.6639, 0.9344], ["O", 0.0212, 0.0291, 0.8605], ["O", 0.6615, 0.2941, 0.96], ["Hf", 0.4926, 0.8976, 0.8713], ["O", 0.5177, 0.6763, 0.8526], ["O", 0.9361, 0.3173, 0.7759], ["O", 0.6783, 0.3393, 0.6695], ["O", 0.1925, 0.0563, 0.7274], ["O", 0.1045, 0.2816, 0.907], ["O", 0.4371, 0.4015, 0.8413], ["O", 0.5629, 0.1449, 0.7901], ["Hf", 0.4838, 0.9395, 0.7723], ["O", 0.8168, 0.799, 0.8153], ["Hf", 0.9558, 0.451, 0.808], ["O", 0.6667, 0.7097, 0.9087], ["O", 0.095, 0.8806, 0.8156], ["O", 0.4079, 0.4767, 0.9062], ["O", 0.8011, 0.9721, 0.726], ["Dy", 0.7196, 0.6149, 0.7741], ["O", 0.2949, 0.8791, 0.8664], ["O", 0.5357, 0.3762, 0.7781], ["O", 0.0168, 0.6489, 0.8468], ["O", 0.7891, 0.0237, 0.914], ["Hf", 0.3329, 0.0371, 0.6975], ["Hf", 0.6505, 0.0014, 0.7034], ["O", 0.6527, 0.6407, 0.7232], ["O", 0.4644, 0.4818, 0.9622], ["O", 0.5003, 0.8243, 0.7311], ["O", 0.4998, 0.5088, 0.6712], ["O", 0.0052, 0.0085, 0.6719], ["O", 0.4287, 0.7701, 0.9063], ["Hf", 0.6478, 0.4735, 0.6966], ["Hf", 0.8476, 0.4732, 0.8744], ["O", 0.7644, 0.4451, 0.7309], ["Hf", 0.1106, 0.9482, 0.7702], ["O", 0.0486, 0.5527, 0.9064], ["Hf", 0.2201, 0.7902, 0.8242], ["Hf", 0.2824, 0.302, 0.9315], ["O", 0.3307, 0.4618, 0.7254], ["O", 0.8895, 0.3378, 0.8457], ["O", 0.155, 0.3162, 0.8394], ["Hf", 0.5412, 0.2927, 0.8198], ["O", 0.9397, 0.7891, 0.7516], ["Hf", 0.5958, 0.2607, 0.7491], ["Dy", 0.9202, 0.3531, 0.7065], ["O", 0.442, 0.8435, 0.8189], ["Hf", 0.4664, 0.6452, 0.7058], ["O", 0.9999, 0.5048, 0.6713], ["Hf", 0.8926, 0.1206, 0.7612], ["Dy", 0.9128, 0.1642, 0.8694], ["Hf", 0.5798, 0.5407, 0.8751], ["O", 0.6943, 0.9779, 0.7838], ["Dy", 0.8778, 0.8414, 0.7047], ["O", 0.3206, 0.1625, 0.9599], ["O", 0.161, 0.3463, 0.9636], ["O", 0.7804, 0.6297, 0.8611], ["O", 0.1881, 0.8643, 0.6736], ["O", 0.6574, 0.8368, 0.6739], ["O", 0.3386, 0.1352, 0.8261], ["O", 0.8414, 0.6976, 0.9628], ["O", 0.3366, 0.6604, 0.9638], ["O", 0.9902, 0.0035, 0.9618], ["Hf", 0.6515, 0.8316, 0.818], ["O", 0.1609, 0.8294, 0.9597], ["O", 0.2893, 0.1678, 0.8987], ["O", 0.6603, 0.8227, 0.9622], ["O", 0.1755, 0.5905, 0.8085], ["O", 0.4976, 0.0118, 0.6721], ["O", 0.1651, 0.3336, 0.6701], ["O", 0.5286, 0.0641, 0.9001], ["O", 0.0377, 0.2415, 0.7258], ["Hf", 0.953, 0.8158, 0.8506], ["O", 0.8586, 0.2017, 0.9632], ["O", 0.4979, 1.0, 0.961], ["O", 0.8152, 0.6535, 0.6717], ["O", 0.5404, 0.6544, 0.7901], ["O", 0.4755, 0.2867, 0.7164], ["O", 0.8128, 0.1612, 0.6728], ["O", 0.4612, 0.0432, 0.7334], ["O", 0.8367, 0.2895, 0.9049], ["Dy", 0.3422, 0.523, 0.8184], ["O", 0.271, 0.877, 0.7783], ["O", 0.7871, 0.477, 0.802], ["Hf", 0.231, 0.1931, 0.8541], ["Hf", 0.0173, 0.3792, 0.932], ["O", 0.7331, 0.174, 0.7328], ["O", 0.6975, 0.9836, 0.8524], ["O", 0.3166, 0.1789, 0.6698], ["Dy", 0.3129, 0.9919, 0.9228], ["Hf", 0.839, 0.8801, 0.93], ["O", 0.9974, 0.5131, 0.9643], ["O", 0.6331, 0.3582, 0.8624], ["O", 0.3491, 0.6659, 0.6724]]}, "structure_after_r2scan": {"lattice_angstrom": [[9.228, 5.328, 0.0], [-9.228, 5.328, 0.0], [0.0, 0.0, 43.274]], "sites_fractional": [["Si", 0.0006, 0.5038, 0.6341], ["Si", 0.1692, 0.8368, 0.6349], ["Si", 0.0013, 0.0021, 0.634], ["Si", 0.1657, 0.3339, 0.6333], ["Si", 0.3344, 0.6681, 0.6345], ["Si", 0.3316, 0.1709, 0.6314], ["Si", 0.4985, 0.5024, 0.6327], ["Si", 0.6656, 0.8362, 0.6346], ["Si", 0.5007, 0.0029, 0.6323], ["Si", 0.6684, 0.3349, 0.6321], ["Si", 0.833, 0.6669, 0.6329], ["Si", 0.8318, 0.1664, 0.6327], ["C", 0.1688, 0.6702, 0.62], ["C", 0.3339, 0.0034, 0.6189], ["C", 0.1654, 0.1686, 0.6182], ["C", 0.332, 0.5009, 0.619], ["C", 0.5, 0.8354, 0.6192], ["C", 0.5004, 0.3362, 0.6185], ["C", 0.6663, 0.6697, 0.6194], ["C", 0.8329, 0.0001, 0.6193], ["C", 0.6668, 0.1677, 0.6182], ["C", 0.8343, 0.5022, 0.6183], ["C", 0.0012, 0.834, 0.6197], ["C", 0.9993, 0.3346, 0.6194], ["Si", 0.1671, 0.6675, 0.5759], ["Si", 0.3332, 0.0001, 0.5751], ["Si", 0.166, 0.1669, 0.5749], ["Si", 0.3328, 0.5, 0.5753], ["Si", 0.5001, 0.8335, 0.5754], ["Si", 0.5, 0.334, 0.5749], ["Si", 0.6665, 0.6675, 0.5754], ["Si", 0.833, 0.9996, 0.5755], ["Si", 0.6668, 0.1667, 0.5748], ["Si", 0.8338, 0.5006, 0.5751], ["Si", 0.0004, 0.8331, 0.5757], ["Si", 0.9998, 0.3334, 0.5755], ["C", 0.1667, 0.5, 0.5607], ["C", 0.3333, 0.8333, 0.5607], ["C", 0.1667, 1.0, 0.5607], ["C", 0.3333, 0.3333, 0.5607], ["C", 0.5, 0.6667, 0.5607], ["C", 0.5, 0.1667, 0.5607], ["C", 0.6667, 0.5, 0.5607], ["C", 0.8333, 0.8333, 0.5607], ["C", 0.6667, 1.0, 0.5607], ["C", 0.8333, 0.3333, 0.5607], ["C", 0.0, 0.6667, 0.5607], ["C", 0.0, 0.1667, 0.5607], ["Si", 0.1667, 0.5, 0.5169], ["Si", 0.3333, 0.8333, 0.5169], ["Si", 0.1667, 1.0, 0.5169], ["Si", 0.3333, 0.3333, 0.5169], ["Si", 0.5, 0.6667, 0.5169], ["Si", 0.5, 0.1667, 0.5169], ["Si", 0.6667, 0.5, 0.5169], ["Si", 0.8333, 0.8333, 0.5169], ["Si", 0.6667, 1.0, 0.5169], ["Si", 0.8333, 0.3333, 0.5169], ["Si", 0.0, 0.6667, 0.5169], ["Si", 0.0, 0.1667, 0.5169], ["C", 0.1667, 0.6667, 0.5023], ["C", 0.3333, 0.0, 0.5023], ["C", 0.1667, 0.1667, 0.5023], ["C", 0.3333, 0.5, 0.5023], ["C", 0.5, 0.8333, 0.5023], ["C", 0.5, 0.3333, 0.5023], ["C", 0.6667, 0.6667, 0.5023], ["C", 0.8333, 0.0, 0.5023], ["C", 0.6667, 0.1667, 0.5023], ["C", 0.8333, 0.5, 0.5023], ["C", 0.0, 0.8333, 0.5023], ["C", 0.0, 0.3333, 0.5023], ["Si", 0.1667, 0.6667, 0.4587], ["Si", 0.3333, 0.0, 0.4587], ["Si", 0.1667, 0.1667, 0.4587], ["Si", 0.3333, 0.5, 0.4587], ["Si", 0.5, 0.8333, 0.4587], ["Si", 0.5, 0.3333, 0.4587], ["Si", 0.6667, 0.6667, 0.4587], ["Si", 0.8333, 0.0, 0.4587], ["Si", 0.6667, 0.1667, 0.4587], ["Si", 0.8333, 0.5, 0.4587], ["Si", 0.0, 0.8333, 0.4587], ["Si", 0.0, 0.3333, 0.4587], ["C", 1.0, 0.5, 0.4443], ["C", 0.1667, 0.8333, 0.4443], ["C", 0.0, 0.0, 0.4443], ["C", 0.1667, 0.3333, 0.4443], ["C", 0.3333, 0.6667, 0.4443], ["C", 0.3333, 0.1667, 0.4443], ["C", 0.5, 0.5, 0.4443], ["C", 0.6667, 0.8333, 0.4443], ["C", 0.5, 1.0, 0.4443], ["C", 0.6667, 0.3333, 0.4443], ["C", 0.8333, 0.6667, 0.4443], ["C", 0.8333, 0.1667, 0.4443], ["Si", 1.0, 0.5, 0.4005], ["Si", 0.1667, 0.8333, 0.4005], ["Si", 0.0, 0.0, 0.4005], ["Si", 0.1667, 0.3333, 0.4005], ["Si", 0.3333, 0.6667, 0.4005], ["Si", 0.3333, 0.1667, 0.4005], ["Si", 0.5, 0.5, 0.4005], ["Si", 0.6667, 0.8333, 0.4005], ["Si", 0.5, 1.0, 0.4005], ["Si", 0.6667, 0.3333, 0.4005], ["Si", 0.8333, 0.6667, 0.4005], ["Si", 0.8333, 0.1667, 0.4005], ["C", 0.1667, 0.6667, 0.386], ["C", 0.3333, 0.0, 0.386], ["C", 0.1667, 0.1667, 0.386], ["C", 0.3333, 0.5, 0.386], ["C", 0.5, 0.8333, 0.386], ["C", 0.5, 0.3333, 0.386], ["C", 0.6667, 0.6667, 0.386], ["C", 0.8333, 0.0, 0.386], ["C", 0.6667, 0.1667, 0.386], ["C", 0.8333, 0.5, 0.386], ["C", 0.0, 0.8333, 0.386], ["C", 0.0, 0.3333, 0.386], ["H", 0.1667, 0.6667, 0.3612], ["H", 0.3333, 0.0, 0.3612], ["H", 0.1667, 0.1667, 0.3612], ["H", 0.3333, 0.5, 0.3612], ["H", 0.5, 0.8333, 0.3612], ["H", 0.5, 0.3333, 0.3612], ["H", 0.6667, 0.6667, 0.3612], ["H", 0.8333, 0.0, 0.3612], ["H", 0.6667, 0.1667, 0.3612], ["H", 0.8333, 0.5, 0.3612], ["H", 0.0, 0.8333, 0.3612], ["H", 0.0, 0.3333, 0.3612], ["Si", 0.999, 0.5004, 0.0022], ["Si", 0.1651, 0.8292, 0.9984], ["Si", 0.9996, 0.9982, 0.9994], ["Si", 0.1671, 0.3341, 0.0021], ["Si", 0.3323, 0.6615, 0.0003], ["Si", 0.3317, 0.1622, 0.9989], ["Si", 0.494, 0.4918, 0.0], ["Si", 0.6649, 0.8297, 0.0003], ["Si", 0.4996, 0.9967, 0.9991], ["Si", 0.6661, 0.3241, 0.9971], ["Si", 0.8315, 0.6669, 0.0006], ["Si", 0.8391, 0.1696, 0.001], ["C", 0.1674, 0.6663, 0.0145], ["C", 0.332, 0.9964, 0.0131], ["C", 0.1666, 0.165, 0.014], ["C", 0.333, 0.4974, 0.016], ["C", 0.4992, 0.8311, 0.014], ["C", 0.5005, 0.3279, 0.013], ["C", 0.6628, 0.6621, 0.0142], ["C", 0.8329, 0.9984, 0.0139], ["C", 0.6675, 0.1623, 0.0142], ["C", 0.8289, 0.4968, 0.0137], ["C", 0.0009, 0.8323, 0.0143], ["C", 0.0014, 0.3348, 0.0159], ["Si", 0.1671, 0.6671, 0.0581], ["Si", 0.3328, 0.9991, 0.0575], ["Si", 0.1669, 0.1661, 0.058], ["Si", 0.3334, 0.4997, 0.0587], ["Si", 0.5, 0.8332, 0.0579], ["Si", 0.5004, 0.3322, 0.0574], ["Si", 0.6656, 0.6655, 0.058], ["Si", 0.8329, 0.9995, 0.058], ["Si", 0.6666, 0.1658, 0.0579], ["Si", 0.8316, 0.4989, 0.0578], ["Si", 0.0007, 0.8334, 0.0579], ["Si", 0.0003, 0.3337, 0.0589], ["C", 0.1667, 0.5, 0.0726], ["C", 0.3333, 0.8333, 0.0726], ["C", 0.1667, 1.0, 0.0726], ["C", 0.3333, 0.3333, 0.0726], ["C", 0.5, 0.6667, 0.0726], ["C", 0.5, 0.1667, 0.0726], ["C", 0.6667, 0.5, 0.0726], ["C", 0.8333, 0.8333, 0.0726], ["C", 0.6667, 1.0, 0.0726], ["C", 0.8333, 0.3333, 0.0726], ["C", 0.0, 0.6667, 0.0726], ["C", 0.0, 0.1667, 0.0726], ["Si", 0.1667, 0.5, 0.1164], ["Si", 0.3333, 0.8333, 0.1164], ["Si", 0.1667, 1.0, 0.1164], ["Si", 0.3333, 0.3333, 0.1164], ["Si", 0.5, 0.6667, 0.1164], ["Si", 0.5, 0.1667, 0.1164], ["Si", 0.6667, 0.5, 0.1164], ["Si", 0.8333, 0.8333, 0.1164], ["Si", 0.6667, 1.0, 0.1164], ["Si", 0.8333, 0.3333, 0.1164], ["Si", 0.0, 0.6667, 0.1164], ["Si", 0.0, 0.1667, 0.1164], ["C", 0.1667, 0.6667, 0.1309], ["C", 0.3333, 0.0, 0.1309], ["C", 0.1667, 0.1667, 0.1309], ["C", 0.3333, 0.5, 0.1309], ["C", 0.5, 0.8333, 0.1309], ["C", 0.5, 0.3333, 0.1309], ["C", 0.6667, 0.6667, 0.1309], ["C", 0.8333, 0.0, 0.1309], ["C", 0.6667, 0.1667, 0.1309], ["C", 0.8333, 0.5, 0.1309], ["C", 0.0, 0.8333, 0.1309], ["C", 0.0, 0.3333, 0.1309], ["Si", 0.1667, 0.6667, 0.1746], ["Si", 0.3333, 0.0, 0.1746], ["Si", 0.1667, 0.1667, 0.1746], ["Si", 0.3333, 0.5, 0.1746], ["Si", 0.5, 0.8333, 0.1746], ["Si", 0.5, 0.3333, 0.1746], ["Si", 0.6667, 0.6667, 0.1746], ["Si", 0.8333, 0.0, 0.1746], ["Si", 0.6667, 0.1667, 0.1746], ["Si", 0.8333, 0.5, 0.1746], ["Si", 0.0, 0.8333, 0.1746], ["Si", 0.0, 0.3333, 0.1746], ["C", 1.0, 0.5, 0.189], ["C", 0.1667, 0.8333, 0.189], ["C", 0.0, 0.0, 0.189], ["C", 0.1667, 0.3333, 0.189], ["C", 0.3333, 0.6667, 0.189], ["C", 0.3333, 0.1667, 0.189], ["C", 0.5, 0.5, 0.189], ["C", 0.6667, 0.8333, 0.189], ["C", 0.5, 1.0, 0.189], ["C", 0.6667, 0.3333, 0.189], ["C", 0.8333, 0.6667, 0.189], ["C", 0.8333, 0.1667, 0.189], ["Si", 1.0, 0.5, 0.2327], ["Si", 0.1667, 0.8333, 0.2327], ["Si", 0.0, 0.0, 0.2327], ["Si", 0.1667, 0.3333, 0.2327], ["Si", 0.3333, 0.6667, 0.2327], ["Si", 0.3333, 0.1667, 0.2327], ["Si", 0.5, 0.5, 0.2327], ["Si", 0.6667, 0.8333, 0.2327], ["Si", 0.5, 1.0, 0.2327], ["Si", 0.6667, 0.3333, 0.2327], ["Si", 0.8333, 0.6667, 0.2327], ["Si", 0.8333, 0.1667, 0.2327], ["C", 0.1667, 0.6667, 0.2473], ["C", 0.3333, 0.0, 0.2473], ["C", 0.1667, 0.1667, 0.2473], ["C", 0.3333, 0.5, 0.2473], ["C", 0.5, 0.8333, 0.2473], ["C", 0.5, 0.3333, 0.2473], ["C", 0.6667, 0.6667, 0.2473], ["C", 0.8333, 0.0, 0.2473], ["C", 0.6667, 0.1667, 0.2473], ["C", 0.8333, 0.5, 0.2473], ["C", 0.0, 0.8333, 0.2473], ["C", 0.0, 0.3333, 0.2473], ["H", 0.1667, 0.6667, 0.272], ["H", 0.3333, 0.0, 0.272], ["H", 0.1667, 0.1667, 0.272], ["H", 0.3333, 0.5, 0.272], ["H", 0.5, 0.8333, 0.272], ["H", 0.5, 0.3333, 0.272], ["H", 0.6667, 0.6667, 0.272], ["H", 0.8333, 0.0, 0.272], ["H", 0.6667, 0.1667, 0.272], ["H", 0.8333, 0.5, 0.272], ["H", 0.0, 0.8333, 0.272], ["H", 0.0, 0.3333, 0.272], ["Hf", 0.6859, 0.1396, 0.9334], ["O", 0.0431, 0.0719, 0.7816], ["O", 0.9834, 0.8142, 0.9058], ["Hf", 0.9715, 0.654, 0.9336], ["Hf", 0.2581, 0.2796, 0.7078], ["O", 0.7826, 0.5077, 0.9118], ["Hf", 0.4894, 0.659, 0.9334], ["O", 0.039, 0.022, 0.861], ["O", 0.6677, 0.2938, 0.9598], ["Hf", 0.5054, 0.8913, 0.8703], ["O", 0.5061, 0.7059, 0.8517], ["O", 0.963, 0.3186, 0.7766], ["O", 0.6695, 0.3395, 0.6696], ["O", 0.2135, 0.0571, 0.7282], ["O", 0.1135, 0.2768, 0.9076], ["O", 0.4677, 0.4021, 0.8463], ["O", 0.582, 0.1544, 0.7881], ["Hf", 0.4977, 0.9478, 0.7714], ["O", 0.8249, 0.7991, 0.8153], ["Hf", 0.9787, 0.4551, 0.8071], ["O", 0.673, 0.6957, 0.9094], ["O", 0.1024, 0.8731, 0.8146], ["O", 0.4165, 0.4706, 0.9061], ["O", 0.8116, 0.9864, 0.7245], ["Dy", 0.7287, 0.6141, 0.7734], ["O", 0.3067, 0.8728, 0.866], ["O", 0.5464, 0.3799, 0.7799], ["O", 0.0276, 0.6467, 0.8463], ["O", 0.7976, 0.0172, 0.913], ["Hf", 0.3376, 0.028, 0.6967], ["Hf", 0.6609, 0.0207, 0.7038], ["O", 0.6591, 0.6533, 0.7224], ["O", 0.4684, 0.4764, 0.9623], ["O", 0.5107, 0.8344, 0.7306], ["O", 0.4994, 0.5051, 0.6713], ["O", 0.0064, 0.0032, 0.671], ["O", 0.4421, 0.7811, 0.9087], ["Hf", 0.6587, 0.4847, 0.6966], ["Hf", 0.8761, 0.4696, 0.8734], ["O", 0.7623, 0.4704, 0.7341], ["Hf", 0.1201, 0.9461, 0.7697], ["O", 0.0513, 0.548, 0.9068], ["Hf", 0.2389, 0.7963, 0.823], ["Hf", 0.2904, 0.2974, 0.9322], ["O", 0.3394, 0.4765, 0.7243], ["O", 0.9225, 0.3424, 0.8452], ["O", 0.1769, 0.3094, 0.8409], ["Hf", 0.5624, 0.296, 0.8202], ["O", 0.9479, 0.7921, 0.7506], ["Hf", 0.6114, 0.2742, 0.7485], ["Dy", 0.9744, 0.3384, 0.7012], ["O", 0.4611, 0.8711, 0.8163], ["Hf", 0.4776, 0.6599, 0.7049], ["O", 0.9997, 0.5032, 0.6712], ["Hf", 0.9104, 0.1221, 0.7614], ["Dy", 0.9299, 0.1586, 0.8693], ["Hf", 0.6128, 0.5023, 0.8847], ["O", 0.7077, 0.9791, 0.7822], ["Dy", 0.8804, 0.8455, 0.7049], ["O", 0.3231, 0.1557, 0.9604], ["O", 0.1646, 0.3397, 0.9639], ["O", 0.7805, 0.6188, 0.8593], ["O", 0.1906, 0.8595, 0.6729], ["O", 0.6597, 0.8398, 0.6736], ["O", 0.3585, 0.1342, 0.8259], ["O", 0.8396, 0.6837, 0.9627], ["O", 0.3384, 0.6517, 0.9632], ["O", 0.9917, 0.9952, 0.9619], ["Hf", 0.6596, 0.834, 0.8173], ["O", 0.1592, 0.8199, 0.9596], ["O", 0.3087, 0.166, 0.8999], ["O", 0.6637, 0.8181, 0.9618], ["O", 0.1985, 0.5965, 0.8094], ["O", 0.5027, 0.0112, 0.671], ["O", 0.1626, 0.3285, 0.6716], ["O", 0.5394, 0.0643, 0.9001], ["O", 0.0731, 0.2297, 0.7282], ["Hf", 0.9575, 0.807, 0.8495], ["O", 0.8626, 0.1954, 0.963], ["O", 0.5017, 1.0, 0.9607], ["O", 0.8198, 0.6585, 0.6712], ["O", 0.5491, 0.6505, 0.7919], ["O", 0.4786, 0.3013, 0.718], ["O", 0.8202, 0.1601, 0.6711], ["O", 0.4932, 0.0595, 0.7301], ["O", 0.8497, 0.2839, 0.9044], ["Dy", 0.3627, 0.5217, 0.8231], ["O", 0.2828, 0.8818, 0.7758], ["O", 0.803, 0.4718, 0.802], ["Hf", 0.2508, 0.1862, 0.8552], ["Hf", 0.0244, 0.3716, 0.9329], ["O", 0.7675, 0.2058, 0.7298], ["O", 0.7147, 0.9909, 0.8514], ["O", 0.3251, 0.1739, 0.67], ["Dy", 0.3274, 0.9837, 0.9235], ["Hf", 0.8423, 0.8737, 0.93], ["O", 0.9977, 0.5053, 0.9642], ["O", 0.6599, 0.3409, 0.8632], ["O", 0.3501, 0.6679, 0.6719]]}, "definitions": "The barrier for holes is the channel's valence edge less the insulator's, and that for electrons is the insulator's conduction edge less the channel's. By our own rule, the glass's valence edge passes over one filled level for every 20 anions, which in oxides usually puts it 0.2 to 0.7 eV under the highest, and with nitrogen can put it further. Its conduction edge passes over up to as many empty levels that are spread over fewer than ten atoms.", "run_times": ["r²SCAN and HSE06 on the channel's crystal in our DFT code (8 atoms): 8 s on 16 vCPUs (Intel Xeon).", "melt, quench and vibrations of the glass with PET-MAD, 6 runs (87 atoms): 1,244 to 1,996 s each on 4 vCPUs (AMD EPYC).", "r²SCAN relaxation of the glass in our DFT code, 6 runs (87 atoms): 182 to 443 s each on 16 vCPUs (Intel Xeon).", "levels of the glass in our DFT code, once with HSE06 and twice with dielectric-dependent PBE0, 6 runs (87 atoms): 542 to 656 s each on 16 vCPUs (Intel Xeon).", "melt and quench of the insulator on the channel with PET-MAD, 10 runs (267 atoms): 1,197 to 1,462 s each on 16 vCPUs (AMD EPYC).", "r²SCAN relaxation of the stack in our DFT code, 10 runs (363 atoms): 322 to 644 s each on 16 vCPUs (Intel Xeon)."]}